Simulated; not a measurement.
{"formula": "BaTiGeO5", "space_group": "C2/c", "property": "spin–orbit splittings at the band edges", "method": {"name": "r²SCAN with spin–orbit coupling", "program": "dft", "known_error": "In our tests on 11 semiconductors with no atom heavier than tellurium, r²SCAN's split-off energies were typically 5% under the measured ones (in Carrier and Wei, arXiv:cond-mat/0403409), while its gaps are usually too narrow, and its spin splittings have had only one test against measurement (Sakano et al., arXiv:1205.3005)."}, "notes": ["The bands, and so the gap, were made self-consistent with spin–orbit coupling, with no atom moved.", "The crystal has an inversion, which with time reversal keeps every level twofold, so no band's spins are split.", "Coordinates of k are in the reciprocal axes of the conventional cell.", "The remaining notes are on the crystal's structure and ground state.", "In a wide-gap oxide of Ti, V, Nb, Ta, Mo or W, the gap in r²SCAN is typically 0 to 15% below the measured edge of absorption, by our tests."], "structure": {"cell": {"a": 6.971, "b": 9.321, "c": 7.29, "beta": 113.1}, "sites": [["Ba", "4e", 0, 0.3322, 0.25], ["Ti", "4a", 0, 0, 0], ["Ge", "4e", 0, 0.6919, 0.25], ["O", "4e", 0, 0.0511, 0.25], ["O", "8f", 0.0903, 0.1993, 0.6025], ["O", "8f", 0.1985, 0.4225, 0.9094]], "relaxed_in": "r²SCAN", "starting_structure": "a calculated one from the Alexandria database"}, "values": {"r²SCAN_gap_without_the_coupling_eV": 3.1, "r²SCAN_gap_with_the_coupling_eV": 3.1, "valence_top_at": "near k = (0.44, 0, −0.19)", "conduction_bottom_at": "Γ", "valence_spin_splitting_meV": 0, "valence_spin_splitting_coefficient_α_eV_Å": 0, "conduction_spin_splitting_meV": 0, "conduction_spin_splitting_coefficient_α_eV_Å": 0}, "ground_state": {"method": "r²SCAN", "program": "dft", "energy_above_hull_meV_per_atom": 33, "magnetic_order": "none"}, "notes_on_the_results": {"notes": ["Without the coupling, neither edge is a threefold level that lies clear of the other bands, so no split-off energy is given."]}, "run_times": {"this_property": ["r²SCAN+SOC single point with band energies (16 atoms, 45 k-points, with a search for the band edges over many further k-points): 20 s on 16 vCPUs (AMD EPYC)."]}}